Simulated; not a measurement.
{"reaction": "GeH4 + HF → GeH3F + H2", "what": "Exchange of H in germane with HF, in the gas", "about": "Each species is calculated as one uncharged molecule in vacuum, in its lowest form found, whatever its form in a real solid, liquid or vapour. Molecules are chosen to fill series, and some have never been made.", "series": ["Exchange of H in MH4 with HF, in the gas", "Exchange of X in GeX4 with HF, in the gas", "Exchange of H in GeH4 with a co-reactant, in the gas"], "method": {"program": "The DFT code, in Gaussian basis sets, with all electrons and scalar relativity (X2C).", "structures": "Shapes, conformers and spins were searched with the learned potential OrbMol-v2. The lowest few of each spin were then relaxed in PBE0-D3(BJ), which also gave the harmonic vibrations. That used x2c-TZVPPall on C and H, and the energies' basis on other atoms.", "energies": "Single points on those structures, each with a search for lower electronic states, in x2c-TZVPPall (quadruple zeta from K on) with added diffuse functions, and with no counterpoise correction. Open shells are unrestricted, and so is a singlet where that lowers it. Each species has the spin that is lowest in ωB97M-V, which is the main method. ωB97M(2) is a double hybrid.", "CCSD(T)": "On restricted Hartree–Fock orbitals, in x2c-TZVPPall, plus MP2's change on going to x2c-QZVPPall with added diffuse functions. Hf to Hg instead have cc-pwCVTZ-PP and cc-pwCVQZ-PP, with core potentials. The valence is correlated, with any shells just under it, and the rest is frozen. It isn't extrapolated to a complete basis.", "thermal_terms": "An ideal gas at 1 bar, of rigid rotors with PBE0-D3(BJ)'s unscaled harmonic vibrations. The entropy of modes under about 100 cm⁻¹ is damped by Grimme's formula. Only one conformer counts, so entropies and free energies of floppy molecules are rough. All the methods share these terms, and the spin–orbit shift.", "charges_and_bond_orders": "Intrinsic charges and spin populations come from the DFT code's own form of intrinsic atomic orbitals, and bond orders are Wiberg–Mayer indices in similar orbitals.", "spin_orbit_coupling": "Only degenerate radicals' first-order lowering is counted, from their PBE0 orbitals, or for a free atom from the DFT code's built-in PBE atom."}, "check_against_measurements": "On 30 measured exchange enthalpies (nearly all the mean, per ligand, of replacing all of a centre's halides, methyls or hydrides with HF or water), ωB97M-V is off by a mean of 5 kJ/mol (11%), and passes the marks that were set beforehand. Its changes between like molecules are 19% off, and 58 of the 58 clear ones have the right sign. The other methods' mean errors are PBE0-D3(BJ) 15% on 32, r²SCAN-D4 10% on 32, ωB97M(2) 9.7%, CCSD(T) 7.6%. Cases that the two ωB97M functionals were probably fitted to don't count for those.", "check_of_the_search": "Of 139 random reactions that were searched again, with 2.5 times the effort and other random starts, 0 of 263 species and 2 of 32 saddles came out over 4 kJ/mol lower. The largest fall in a barrier was 41 kJ/mol (13%). The reaction enthalpies moved by a mean of 0.1 kJ/mol (0.04%). That leaves out 1 whose repeat hadn't ended.", "doubts": ["Some of these results are doubtful; see the notes after them."], "products_less_reactants": {"enthalpy_at_298_K_kJ_per_mol": {"ωB97M-V": -37.5, "PBE0-D3(BJ)": -30.4, "r²SCAN-D4": -42.5, "ωB97M(2)": -37.8, "CCSD(T)": -33.0}, "agreement": "The 5 values agree on its sign. They span 12 kJ/mol, or 32% of ωB97M-V's.", "its_parts_kJ_per_mol": {"ωB97M-V electronic energy": -28.5, "spin–orbit shift": 0.0, "PBE0-D3(BJ) zero-point energy": -9.7, "heating to 298 K": 0.7}, "PBE0-D3(BJ)_entropy_at_298_K_J_per_mol_K": -8, "ωB97M-V_Gibbs_energy_at_1_bar_kJ_per_mol": {"298 K": -35, "500 K": -34, "700 K": -33}, "D3(BJ)_dispersion's_part_of_PBE0's_value_kJ_per_mol": -0.2}, "barrier": {"path": "One step, in the reactant's spin, in which one molecule of the co-reactant binds to the centre, and passes a hydrogen to the leaving ligand's donor atom. No other mechanism was searched, and one may be faster. Any complex of the two reactants isn't calculated here. Where a Lewis acid meets a base such as NH3 or H2O, the barrier from their complex can be higher by 100 kJ/mol or more.", "search": "It's the lowest found in 16 tries with the learned potential OrbMol-v2, refined in PBE0-D3(BJ). It was followed downhill to both sides in PBE0-D3(BJ) too.", "check_against_measurements": "This kind of step is unchecked, as the check had no such case. A check on 9 measured activation energies (of β-hydride elimination from alkyls of B, Al and Ga, and of the decay of SiH4, Si2H6 and GeH4) missed its marks, as only 5 gave a saddle in PBE0. With ωB97M-V added for such saddles, 9 of the same cases give one, and ωB97M-V is off by a mean of 10 kJ/mol (6.3%), and most on Si2H6, whose saddle lies under its products. Its changes between like molecules are 83% off, and too few are clear for a verdict.", "from_the_separate_reactants_to_the_saddle_without_tunnelling": {"enthalpy_at_298_K_kJ_per_mol": {"ωB97M-V": 160.2, "PBE0-D3(BJ)": 154.4, "r²SCAN-D4": 144.5, "ωB97M(2)": 166.7, "CCSD(T)": 175.9}, "agreement": "The 5 values agree on its sign. They span 31 kJ/mol, or 20% of ωB97M-V's.", "its_parts_kJ_per_mol": {"ωB97M-V electronic energy": 167.2, "spin–orbit shift": 0.0, "PBE0-D3(BJ) zero-point energy": -1.4, "heating to 298 K": -5.5}, "PBE0-D3(BJ)_entropy_at_298_K_J_per_mol_K": -109, "ωB97M-V_Gibbs_energy_at_1_bar_kJ_per_mol": {"298 K": 193, "500 K": 216, "700 K": 239}, "D3(BJ)_dispersion's_part_of_PBE0's_value_kJ_per_mol": -2.9}, "saddle_in_PBE0-D3(BJ)": {"imaginary_wavenumber_cm⁻¹": 1165, "breaking": [{"bond": "F–H", "length_Å": 1.268, "order": 0.25}, {"bond": "Ge–H", "length_Å": 1.858, "order": 0.35}], "forming": [{"bond": "H–H", "length_Å": 0.924, "order": 0.49}, {"bond": "Ge–F", "length_Å": 2.057, "order": 0.28}], "moving_hydrogen's_intrinsic_charge_e": 0.27, "centre's_intrinsic_charge_e": 0.7, "atoms_Å": "Ge 0.000 0.000 0.000; H 0.854 -0.867 -0.907; H 0.128 1.509 -0.087; H -0.448 -0.638 1.686; H -1.477 -0.377 -0.236; F 1.553 -0.021 1.348; H 0.447 -0.442 1.803"}}, "rates": {"method": "Transition-state theory for this one path, with no tunnelling or recrossing, for a free precursor molecule in 100 Pa of the co-reactant. It's capped where the step or its reverse would outrun the collisions of hard spheres 5 Å across. Where the two bind by over about 90 kJ/mol, most of the precursor can be held as their complex, and reacts more slowly than this. It's the forward rate alone, in the high-pressure limit, so a small molecule at a reactor's pressure can be far slower, and a surface far faster. The rates aren't checked against measurements, and an error of 10 kJ/mol changes one 8-fold at 300 °C. The methods share their entropies, whose error can be tenfold too, and isn't in the spread.", "200 °C": {"log10_of_the_rate_per_s": {"ωB97M-V": -13.5, "PBE0-D3(BJ)": -12.8, "r²SCAN-D4": -11.7, "ωB97M(2)": -14.2, "CCSD(T)": -15.2}, "spread_across_methods_in_powers_of_ten": 3.5, "in_ωB97M-V": {"set_by": "the saddle", "ΔH_kJ_per_mol": 159, "log10_of_the_prefactor_of_exp(−ΔH/RT)_per_s": 4.1}}, "300 °C": {"log10_of_the_rate_per_s": {"ωB97M-V": -10.3, "PBE0-D3(BJ)": -9.8, "r²SCAN-D4": -8.9, "ωB97M(2)": -10.9, "CCSD(T)": -11.8}, "spread_across_methods_in_powers_of_ten": 2.9, "in_ωB97M-V": {"set_by": "the saddle", "ΔH_kJ_per_mol": 159, "log10_of_the_prefactor_of_exp(−ΔH/RT)_per_s": 4.2}}, "400 °C": {"log10_of_the_rate_per_s": {"ωB97M-V": -8.1, "PBE0-D3(BJ)": -7.7, "r²SCAN-D4": -6.9, "ωB97M(2)": -8.6, "CCSD(T)": -9.4}, "spread_across_methods_in_powers_of_ten": 2.4, "in_ωB97M-V": {"set_by": "the saddle", "ΔH_kJ_per_mol": 159, "log10_of_the_prefactor_of_exp(−ΔH/RT)_per_s": 4.2}}}, "species": [{"species": "GeH4", "name": "germane", "formula": "H4Ge", "spin": "singlet", "starts_relaxed": {"by the learned potential": 16, "by DFT, until clearly higher": 3}, "in_PBE0-D3(BJ)": {"bonds_to_the_centre": [{"ligand": "H", "count": 4, "distances_Å": {"Ge–H": 1.525}, "bond_order": 0.98, "relaxed_force_constant_N_per_m": 272, "ligand's_intrinsic_charge_e": -0.08}], "angles_degrees": {"H–Ge–H": [109, 110]}, "centre's_charge_e": {"intrinsic": 0.33, "Bader": 1.37}, "dipole_moment_D": 0.0, "highest_filled_level_eV": -9.63, "orbital_gap_eV": 9.37, "zero_point_energy_kJ_per_mol": 77.8, "entropy_at_298_K_J_per_mol_K": 217, "strongest_harmonic_infrared_bands_[cm⁻¹,km/mol]": [[822, 287], [2170, 375]], "atoms_Å": "Ge 0.000 0.000 0.000; H 1.116 -0.824 -0.632; H 0.448 1.453 0.119; H -0.317 -0.553 1.386; H -1.247 -0.076 -0.874"}}, {"species": "HF", "name": "hydrogen fluoride", "formula": "HF", "smiles": "F", "spin": "singlet"}, {"species": "GeH3F", "name": "fluorogermane", "formula": "H3FGe", "spin": "singlet", "starts_relaxed": {"by the learned potential": 16, "by DFT, until clearly higher": 3}, "in_PBE0-D3(BJ)": {"bonds_to_the_centre": [{"ligand": "H", "count": 3, "distances_Å": {"Ge–H": 1.524}, "bond_order": 0.94, "relaxed_force_constant_N_per_m": 276, "ligand's_intrinsic_charge_e": -0.1}, {"ligand": "F", "count": 1, "distances_Å": {"Ge–F": 1.739}, "bond_order": 0.66, "relaxed_force_constant_N_per_m": 424, "ligand's_intrinsic_charge_e": -0.56}], "angles_degrees": {"F–Ge–H": [106], "H–Ge–H": [113]}, "centre's_charge_e": {"intrinsic": 0.86, "Bader": 1.73}, "dipole_moment_D": 2.23, "highest_filled_level_eV": -9.7, "orbital_gap_eV": 9.14, "zero_point_energy_kJ_per_mol": 66.5, "entropy_at_298_K_J_per_mol_K": 252, "strongest_harmonic_infrared_bands_[cm⁻¹,km/mol]": [[637, 71], [689, 110], [873, 166], [2171, 25], [2183, 243]], "atoms_Å": "Ge 0.000 0.000 0.000; H -0.686 -1.346 -0.203; H -0.951 1.178 -0.179; H 0.785 0.070 1.305; F 1.176 0.136 -1.274"}}, {"species": "H2", "name": "hydrogen", "formula": "H2", "smiles": "[H][H]", "spin": "singlet"}], "notes_on_the_results": {"doubts": ["In PBE0-D3(BJ), the saddle keeps 1 stray imaginary mode, of up to 93i cm⁻¹, which pushing the atoms that way didn't remove."]}, "run_times": ["search over shapes, conformers and spins, with the learned potential OrbMol-v2, 4 runs (2 to 5 atoms): 10 to 17 s each on 4 vCPUs (AMD EPYC).", "PBE0-D3(BJ) relaxations and vibrations, in the DFT code, 4 runs (2 to 5 atoms): 3 to 42 s each on 4 vCPUs (AMD EPYC).", "single points in four functionals, with PBE0's charges and bond orders, in the DFT code, 5 runs (2 to 7 atoms): 9 to 18 s each on 4 vCPUs (AMD EPYC).", "CCSD(T) in a triple-zeta basis, and MP2 in a quadruple-zeta one, in the DFT code, 4 runs (2 to 5 atoms): 3 to 6 s each on 4 vCPUs (AMD EPYC).", "search for the saddle point, with the learned potential OrbMol-v2 (7 atoms): 42 s on 4 vCPUs (Intel Xeon).", "PBE0-D3(BJ) saddle search and vibrations, in the DFT code (7 atoms): 80 s on 4 vCPUs (AMD EPYC).", "CCSD(T) in a triple-zeta basis, and MP2 in a quadruple-zeta one, in the DFT code (7 atoms): 7 s on 8 vCPUs (AMD EPYC)."]}